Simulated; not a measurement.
{"subject": "A step of wet etching: the Si–C bond of Si(OSiH₃)₂(OH)–CH₃, attacked in water by OH⁻, with 3 further water molecules", "context": "The cluster is a free molecule that stands for one site of a low-k organosilicate, with no lattice to hold it. The etchant is met in TMAH, KOH and ammonia baths. Clusters and etchants are crossed systematically, so this needn't be a workable etch, and one step's rate isn't a film's etch rate.", "cluster_smiles": "O[Si:1](O[SiH3])(O[SiH3])[CH3:2]", "etchant_smiles": "[OH-:3]", "numbered_atoms": "1 is the centre, 2 leaves it, and 3 or an atom like it attacks. Protons on N, O, S and halogens are free to move, so the names are of the starting forms.", "total_charge": -1, "method": {"search": "A learned potential (OrbMol-v2), with a correction for the solvent that we fitted to DFT, searched at random for the complexes, intermediates and saddles, with protons passing directly or by way of the other molecules. It kept only paths on which the named etchant breaks the named bond, though a water may bind the centre too, and which leave the cluster's other bonds whole. So an attack by another of the molecules, on another bond or on a capping group may be faster. Most of that search ran on a quicker network that we taught to copy the potential, which then refined the lowest. All structures are closed shells, so no path by way of radicals, or of the solid's own electrons and holes, was searched.", "structures_and_vibrations": "B3LYP-D4 in PySCF, in a C-PCM continuum of water with SMD's radii (but at least 2 Å for metals), then converged the lowest candidates, followed each saddle downhill to both its ends by relaxations in short steps, and gave the vibrations, by differences of its forces. Its basis is def2-SVP on H to F, and def2-TZVP on heavier atoms without the main groups' f functions, with diffuse functions on N, chalcogens and halogens. Every structure, vibration and energy here is from DFT or beyond. ", "energies": "Final energies are single points by PySCF, in the def2-TZVPD basis with density fitting, in SMD's continuum of water at 25 °C, with SMD18's radii for Br and I and at least 2 Å for each metal. Elements past Kr have def2's scalar-relativistic core potentials, and there is no other relativity, no spin–orbit coupling and no counterpoise correction. The second continuum is C-PCM, with 1.2 times the van der Waals radii (1.32 Å for H, and at least 2.4 Å for metals) and no surface tensions. The values in a vacuum are on the same structures. There most ions with two or more negative charges don't bind their last electrons, which only the basis holds in. CCSD(T) is a composite estimate of its basis limit in a vacuum, with ωB97M-V's solvation energy added: Hartree–Fock in quadruple zeta, MP2's correlation extrapolated from triple and quadruple zeta (both by PySCF), and Psi4's DLPNO-CCSD(T) less its local MP2 in triple zeta, with its normal cut-offs, but for a tight one on pairs and looser ones on triples. The bases are jun-cc-pV(n+d)Z for H, B to F and Al to Cl, cc-pwCVnZ for the d block, and aug-cc-pwCVnZ less its highest diffuse shell for the heavier p block, with core potentials from Cu on. The d block's outer cores and the heavier p block's d shells are correlated, and other cores are frozen. On 14 small reactions of ours, the local approximation was 0.014 eV (0.6% of their mean size) from canonical CCSD(T) on average, and at most 0.04 eV (3%), and bound every complex a little too weakly.", "charges_and_bond_orders": "Charges, Wiberg's bond orders (both in intrinsic atomic orbitals) and frontier levels are ωB97M-V's in SMD. Atoms are numbered by their lines in that point's own structure, and angles are in degrees.", "free_energies": "A free energy adds to each method's energy the zero-point and thermal terms of a rigid rotor and harmonic oscillator, with Grimme's free-rotor entropy for soft modes, at 1 mol/L. Each state is the lowest arrangement that was found for it, with no symmetry number or entropy of conformers, so values are for one bond. Changes of conformer and of hydrogen bonds, the moves of protons away from an intermediate's centre or within the reactants' and products' complexes, and a metal's uptake of water are all taken to be fast.", "barriers_and_rates": "The barrier is the largest rise in free energy along the path, from the separate reactants, their complex, or any intermediate that is reached before that rise's top. B3LYP-D4, with estimated thermal terms, judges which minima off the path are so reached. But where such a minimum seemed deep enough to raise the barrier, and its way in lay within about 30 kJ/mol of that top, ωB97M-V at 25 °C settles it for all methods. Every method's barrier is along the path that is lowest by ωB97M-V, which needn't be its own lowest. Rates are Eyring's, with no tunnelling or recrossing. The continuum is that of pure water at 25 °C at every temperature, which is a rough stand-in for a hot or concentrated bath, and its own entropy is counted in the energy. Bringing molecules together costs a gas's entropy here, so a barrier from the separate reactants probably grows too fast with temperature, by roughly 15 kJ/mol in 100 K, and these rates give no reliable activation energy."}, "known_errors": "These calculations missed their check against measurements, in every method. On 31 measured rates of molecules in water, ωB97M-V's barriers are 13 kJ/mol (17%) off on average, which is over a hundredfold in rate. It orders 49 of 53 clearly different pairs of molecules' rates rightly, but its differences are about as far off as the measured ones are large. Against 19 etch rates of Si, Ge and their compounds, each taken as one site's barrier, it's 27 kJ/mol (30%) off, and orders only 16 of 21 clear pairs rightly, so it doesn't predict selectivities. Its 22 activation energies are 30 kJ/mol (51%) too low on average. No molecule tested an oxidation, fluoride's attack on Si, or any bond of Si or Ge but Si–O, and nothing tested HfO₂, ZrO₂, a low-k film or any III–V compound but AlN. Water's own path also runs in such a bath, so a barrier above water's doesn't mean that this etchant slows the step. In our own tests, three new searches in place of the one, with an earlier and less thorough way of following them up, moved 102 barriers by 4 kJ/mol (6%) on average, 13 of them by over 10, and by at most 26. Converging and vibrating the structures again in a triple-zeta basis on every atom moved 21 smaller cases' barriers by 1.2 kJ/mol (1.4%) on average, and by at most 4. The forces leave out the grid's response. Adding it, on a finer grid, moved 34 structures' free energies by 0.3 kJ/mol on average (0.4% of a typical barrier), and by at most 3.", "separate_reactants": {"about": "The zero of every level is the cluster alone at 1 mol/L, and the etchant together with its waters at 1 mol/L, each in the continuum.", "cluster": {"centre": "Si2", "centre's_charge": 1.85, "centre's_neighbours": [{"atoms": "Si2–C1", "group": "CH₃, which leaves", "length_ang": 1.836, "bond_order": 0.81, "charge": -0.94}, {"atoms": "Si2–O3", "group": "OH", "length_ang": 1.646, "bond_order": 0.76, "charge": -0.91, "hydrogen_bonds_accepted": 0, "angle_from_the_leaving_atom": 108}, {"atoms": "Si2–O4", "group": "O(Si)", "length_ang": 1.638, "bond_order": 0.72, "charge": -1.02, "hydrogen_bonds_accepted": 0, "angle_from_the_leaving_atom": 112}, {"atoms": "Si2–O6", "group": "O(Si)", "length_ang": 1.639, "bond_order": 0.72, "charge": -1.02, "hydrogen_bonds_accepted": 0, "angle_from_the_leaving_atom": 110}], "highest_filled_eV": -10.955, "lowest_empty_eV": 0.766, "imaginary_modes_counted_as_real_per_cm": ["15i"]}, "etchant_with_its_waters": {"molecules": "OH⁻ + 3 H₂O", "highest_filled_eV": -9.85}}, "mechanism": "associative: the centre takes a new group, and the bond breaks afterwards", "lowest_path_found": [{"point": "the reactants' complex", "molecules": "Si₃CH₉O₃⁻ + 4 H₂O", "free_energy_at_25_C_kJ_per_mol": {"ωB97M-V": -10.7, "PBE0-D3(BJ)": -11.6, "r²SCAN-D4": -14.0, "LC-ωPBE-D3(BJ)": -7.2, "ωB97M-V in C-PCM": -9.7}, "energy_without_thermal_terms_by_ωB97M-V_kJ_per_mol": -83.2, "centre": "Si2", "centre's_charge": 1.78, "centre's_neighbours": [{"atoms": "Si2–C7", "group": "CH₃, which leaves", "length_ang": 1.851, "bond_order": 0.78, "charge": -0.93}, {"atoms": "Si2–O1", "group": "O", "length_ang": 1.599, "bond_order": 0.91, "charge": -1.03, "hydrogen_bonds_accepted": 3, "angle_from_the_leaving_atom": 115}, {"atoms": "Si2–O3", "group": "O(Si)", "length_ang": 1.665, "bond_order": 0.68, "charge": -1.02, "hydrogen_bonds_accepted": 0, "angle_from_the_leaving_atom": 107}, {"atoms": "Si2–O5", "group": "O(Si)", "length_ang": 1.663, "bond_order": 0.68, "charge": -1.02, "hydrogen_bonds_accepted": 0, "angle_from_the_leaving_atom": 107}]}, {"point": "saddle 1", "what": "Between the two ends of its descents, Si2–O10 forms and H23 moves from O10 to O1.", "unstable_mode_per_cm": "129i", "that_mode_mostly_changes": ["Si2–O10"], "free_energy_at_25_C_kJ_per_mol": {"ωB97M-V": 51.4, "PBE0-D3(BJ)": 59.0, "r²SCAN-D4": 49.1, "LC-ωPBE-D3(BJ)": 61.5, "ωB97M-V in C-PCM": 50.4}, "energy_without_thermal_terms_by_ωB97M-V_kJ_per_mol": -28.2, "centre": "Si2", "centre's_charge": 1.8, "centre's_neighbours": [{"atoms": "Si2–C7", "group": "CH₃, which leaves", "length_ang": 1.857, "bond_order": 0.79, "charge": -0.92}, {"atoms": "Si2–O1", "group": "OH", "length_ang": 1.66, "bond_order": 0.74, "charge": -0.9, "hydrogen_bonds_accepted": 0, "angle_from_the_leaving_atom": 120}, {"atoms": "Si2–O3", "group": "O(Si)", "length_ang": 1.653, "bond_order": 0.69, "charge": -1.01, "hydrogen_bonds_accepted": 0, "angle_from_the_leaving_atom": 116}, {"atoms": "Si2–O5", "group": "O(Si)", "length_ang": 1.687, "bond_order": 0.64, "charge": -1.03, "hydrogen_bonds_accepted": 0, "angle_from_the_leaving_atom": 103}, {"atoms": "Si2–O10", "group": "OH", "length_ang": 2.454, "bond_order": 0.17, "charge": -0.9, "hydrogen_bonds_accepted": 2, "angle_from_the_leaving_atom": 82}]}, {"point": "intermediate 1", "what": "an adduct", "molecules": "Si₃CH₁₁O₄⁻ + 3 H₂O", "free_energy_at_25_C_kJ_per_mol": {"ωB97M-V": 24.8, "PBE0-D3(BJ)": 33.5, "r²SCAN-D4": 25.1, "LC-ωPBE-D3(BJ)": 34.1, "ωB97M-V in C-PCM": 22.1}, "energy_without_thermal_terms_by_ωB97M-V_kJ_per_mol": -64.6, "centre": "Si2", "centre's_charge": 1.75, "centre's_neighbours": [{"atoms": "Si2–C7", "group": "CH₃, which leaves", "length_ang": 1.879, "bond_order": 0.76, "charge": -0.92}, {"atoms": "Si2–O1", "group": "OH", "length_ang": 1.709, "bond_order": 0.66, "charge": -0.88, "hydrogen_bonds_accepted": 1, "angle_from_the_leaving_atom": 119}, {"atoms": "Si2–O3", "group": "O(Si)", "length_ang": 1.864, "bond_order": 0.46, "charge": -1.02, "hydrogen_bonds_accepted": 1, "angle_from_the_leaving_atom": 93}, {"atoms": "Si2–O5", "group": "O(Si)", "length_ang": 1.76, "bond_order": 0.55, "charge": -1.04, "hydrogen_bonds_accepted": 0, "angle_from_the_leaving_atom": 97}, {"atoms": "Si2–O10", "group": "OH", "length_ang": 1.707, "bond_order": 0.66, "charge": -0.87, "hydrogen_bonds_accepted": 1, "angle_from_the_leaving_atom": 119}]}, {"point": "saddle 2", "what": "Between the two ends of its descents, Si2–C7 breaks and H22 moves from O8 to C7.", "unstable_mode_per_cm": "604i", "that_mode_mostly_changes": ["C7–H22"], "free_energy_at_25_C_kJ_per_mol": {"ωB97M-V": 129.2, "PBE0-D3(BJ)": 133.7, "r²SCAN-D4": 125.5, "LC-ωPBE-D3(BJ)": 145.5, "ωB97M-V in C-PCM": 122.7}, "energy_without_thermal_terms_by_ωB97M-V_kJ_per_mol": 58.6, "centre": "Si2", "centre's_charge": 1.87, "centre's_neighbours": [{"atoms": "Si2–C7", "group": "CH₃, which leaves", "length_ang": 2.642, "bond_order": 0.2, "charge": -1.04}, {"atoms": "Si2–O1", "group": "OH", "length_ang": 1.661, "bond_order": 0.71, "charge": -0.87, "hydrogen_bonds_accepted": 1, "angle_from_the_leaving_atom": 81}, {"atoms": "Si2–O3", "group": "O(Si)", "length_ang": 1.682, "bond_order": 0.63, "charge": -1.01, "hydrogen_bonds_accepted": 1, "angle_from_the_leaving_atom": 173}, {"atoms": "Si2–O5", "group": "O(Si)", "length_ang": 1.642, "bond_order": 0.7, "charge": -1.01, "hydrogen_bonds_accepted": 0, "angle_from_the_leaving_atom": 88}, {"atoms": "Si2–O8", "group": "OH", "length_ang": 1.65, "bond_order": 0.74, "charge": -0.94, "hydrogen_bonds_accepted": 1, "angle_from_the_leaving_atom": 73}], "other_changing_bonds": [{"atoms": "C7–H22", "length_ang": 1.71, "bond_order": 0.2}, {"atoms": "O8–H22", "length_ang": 1.055, "bond_order": 0.6}]}, {"point": "the products' complex", "molecules": "Si₃H₇O₄⁻ + CH₄ + 3 H₂O", "free_energy_at_25_C_kJ_per_mol": {"ωB97M-V": -99.1, "PBE0-D3(BJ)": -91.9, "r²SCAN-D4": -104.5, "LC-ωPBE-D3(BJ)": -91.2, "ωB97M-V in C-PCM": -100.1}, "energy_without_thermal_terms_by_ωB97M-V_kJ_per_mol": -166.1, "centre": "Si2", "centre's_charge": 1.87, "centre's_neighbours": [{"atoms": "Si2–C7", "group": "CH₄, which leaves", "length_ang": 4.071, "bond_order": 0, "charge": -0.67}, {"atoms": "Si2–O1", "group": "OH", "length_ang": 1.643, "bond_order": 0.74, "charge": -0.94, "hydrogen_bonds_accepted": 0}, {"atoms": "Si2–O3", "group": "O(Si)", "length_ang": 1.657, "bond_order": 0.67, "charge": -1.03, "hydrogen_bonds_accepted": 0}, {"atoms": "Si2–O5", "group": "O(Si)", "length_ang": 1.659, "bond_order": 0.65, "charge": -1.03, "hydrogen_bonds_accepted": 0}, {"atoms": "Si2–O8", "group": "O", "length_ang": 1.583, "bond_order": 0.97, "charge": -1.08, "hydrogen_bonds_accepted": 2}]}], "barrier": {"at_25_C_kJ_per_mol": {"ωB97M-V": 139.9, "PBE0-D3(BJ)": 145.4, "r²SCAN-D4": 139.5, "LC-ωPBE-D3(BJ)": 152.6, "ωB97M-V in C-PCM": 132.5}, "range_over_the_methods_kJ_per_mol": 20.1, "that_range_as_percent_of_ωB97M-V's_barrier": 14, "by_ωB97M-V_it_runs": "from the reactants' complex to saddle 2", "its_parts_by_ωB97M-V_kJ_per_mol": {"energy_in_a_vacuum": 108.6, "the_continuum": 33.2, "zero_point_energy": -6.5, "thermal_enthalpy": -3.6, "minus_T_times_entropy": 8.2}, "the_same_rise_by_the_structures'_B3LYP-D4_kJ_per_mol": 167.5}, "rates": [{"celsius": 25, "barrier_by_ωB97M-V_kJ_per_mol": 139.9, "log10_of_the_rate_per_second_with_1_mol_per_L_of_etchant": {"ωB97M-V": -11.7, "PBE0-D3(BJ)": -12.7, "r²SCAN-D4": -11.6, "LC-ωPBE-D3(BJ)": -13.9, "ωB97M-V in C-PCM": -10.4}, "log10_of_the_dilute_rate_constant_from_the_separate_reactants_by_ωB97M-V_L_per_mol_s": -9.8}, {"celsius": 80, "barrier_by_ωB97M-V_kJ_per_mol": 140.7, "log10_of_the_rate_per_second_with_1_mol_per_L_of_etchant": {"ωB97M-V": -8.0, "PBE0-D3(BJ)": -8.8, "r²SCAN-D4": -7.9, "LC-ωPBE-D3(BJ)": -10.3, "ωB97M-V in C-PCM": -7.0}}], "net_reaction": {"about": "That bond's reaction with the neutral reagent, between separate molecules in the continuum with no explicit water, each at 1 mol/L but for water, which is pure. Against eight measured equilibria, ωB97M-V's net reactions are 28 kJ/mol (109%) too favourable for the four in which HF replaces a borate's OH, and 6 (47%) off on average for the rest.", "smiles": "C[Si](O)(O[SiH3])O[SiH3] + O >> C + O[Si](O)(O[SiH3])O[SiH3]", "free_energy_at_25_C_kJ_per_mol": {"ωB97M-V": -96.2, "PBE0-D3(BJ)": -90.3, "r²SCAN-D4": -100.6, "LC-ωPBE-D3(BJ)": -90.8, "CCSD(T)": -98.0, "ωB97M-V in C-PCM": -104.9}, "energy_without_thermal_terms_by_ωB97M-V_kJ_per_mol": -86.4}, "starts_in_the_search": 7925, "series": ["Si–CH₃, with OH or OSiH₃ on the centre, in which what changes is the number of OSiH₃ groups on the centre", "Si(OSiH₃)₂(OH)–CH₃ with each etchant"], "structures_ang": {"the separate cluster": ["C -2.370 0.268 -0.592", "Si -0.568 0.614 -0.525", "O -0.275 1.961 -1.425", "O 0.326 -0.616 -1.134", "Si 1.053 -2.071 -0.889", "O -0.092 0.852 1.025", "Si 1.154 0.907 2.098", "H -2.609 -0.626 0.006", "H -2.947 1.116 -0.190", "H -2.694 0.088 -1.629", "H 0.640 2.259 -1.546", "H 2.512 -1.926 -1.109", "H 0.805 -2.539 0.496", "H 0.502 -3.053 -1.853", "H 1.724 2.275 2.136", "H 0.633 0.546 3.437", "H 2.209 -0.055 1.694"], "the reactants' complex": ["O 0.001 -0.237 0.797", "Si 1.123 0.661 0.095", "O 1.444 0.105 -1.441", "Si 0.760 -0.816 -2.614", "O 0.584 2.222 -0.105", "Si -0.807 3.075 -0.272", "C 2.739 0.752 0.993", "O -0.929 0.654 3.127", "O -2.430 -0.430 -0.232", "O 0.389 -2.840 0.990", "O -2.096 -3.224 -0.266", "H -0.573 0.321 2.252", "H 1.551 -0.643 -3.856", "H -0.642 -0.399 -2.869", "H 0.769 -2.249 -2.229", "H -1.672 2.912 0.924", "H -0.455 4.508 -0.424", "H -1.562 2.631 -1.471", "H 3.463 1.379 0.448", "H 2.601 1.182 1.998", "H 3.174 -0.254 1.109", "H -1.413 1.460 2.895", "H -1.500 -0.319 0.135", "H -2.386 -0.074 -1.132", "H 0.285 -1.840 0.924", "H 1.112 -3.055 0.382", "H -2.320 -2.268 -0.320", "H -1.211 -3.214 0.162"], "saddle 1": ["O -0.481 -0.251 -1.407", "Si 0.312 0.923 -0.541", "O 1.712 0.447 0.197", "Si 2.259 -0.449 1.456", "O 0.977 1.736 -1.861", "Si 2.453 1.812 -2.561", "C -0.647 2.261 0.319", "O -3.255 -0.331 0.686", "O -0.653 -3.033 1.003", "O -0.714 -0.459 1.207", "O -2.836 -2.726 -0.711", "H -2.036 -2.962 -0.187", "H 2.016 -1.897 1.263", "H 1.699 -0.007 2.756", "H 3.729 -0.235 1.501", "H 2.323 2.575 -3.828", "H 2.987 0.461 -2.876", "H 3.435 2.509 -1.691", "H -0.404 3.247 -0.108", "H -0.417 2.279 1.395", "H -1.730 2.097 0.215", "H -2.258 -0.329 0.919", "H -0.976 -0.871 -0.851", "H 0.214 -3.271 0.645", "H -0.618 -2.018 1.135", "H -0.597 -0.091 2.093", "H -3.388 0.456 0.139", "H -3.107 -1.871 -0.307"], "intermediate 1": ["O -0.333 -0.876 1.019", "Si -0.472 -0.112 -0.504", "O 1.060 -1.048 -1.003", "Si 1.516 -2.132 -2.120", "O -1.747 0.911 0.149", "Si -2.783 0.800 1.389", "C -1.516 -0.930 -1.835", "O 0.713 3.087 1.154", "O 1.184 0.799 2.696", "O 0.390 1.313 -0.875", "O 3.067 -0.277 0.789", "H 0.317 -1.593 0.991", "H 1.334 -1.632 -3.513", "H 0.766 -3.416 -2.014", "H 2.961 -2.440 -1.939", "H -3.834 1.843 1.228", "H -3.474 -0.520 1.452", "H -2.138 1.027 2.713", "H -1.106 -0.717 -2.837", "H -1.508 -2.026 -1.713", "H -2.563 -0.594 -1.820", "H -0.143 3.500 1.340", "H 0.554 0.206 2.230", "H 1.028 1.673 2.271", "H 1.255 1.109 -1.259", "H 0.547 2.493 0.376", "H 2.531 0.124 1.504", "H 2.394 -0.569 0.132"], "saddle 2": ["O 0.805 -0.729 1.286", "Si 0.371 0.092 -0.091", "O -0.419 -1.172 -0.871", "Si -0.059 -2.023 -2.235", "O 1.593 0.336 -1.161", "Si 2.748 1.409 -1.619", "C 1.331 2.122 1.303", "O -0.821 1.231 -0.026", "O -1.039 -2.519 2.466", "O -3.272 0.794 1.071", "O -2.848 -1.872 0.393", "H 1.198 -0.145 1.953", "H -0.048 -1.146 -3.432", "H -1.119 -3.047 -2.395", "H 1.257 -2.699 -2.119", "H 3.911 1.367 -0.702", "H 3.195 1.002 -2.973", "H 2.214 2.790 -1.684", "H 2.375 1.755 1.278", "H 1.384 3.187 1.002", "H 1.033 2.114 2.372", "H -0.167 1.851 0.522", "H -0.340 -1.930 2.111", "H -1.775 -2.383 1.829", "H -2.395 1.008 0.660", "H -3.925 1.263 0.530", "H -2.039 -1.682 -0.127", "H -3.149 -0.974 0.661"], "the products' complex": ["O -0.714 -0.631 1.940", "Si 0.522 -0.413 0.878", "O 1.881 -0.689 1.785", "Si 3.395 -0.090 1.988", "O 0.599 1.206 0.526", "Si 0.877 2.278 -0.681", "C -2.752 1.432 -0.685", "O 0.459 -1.305 -0.428", "O 2.499 -0.946 -2.088", "O -3.038 -1.647 0.932", "O -1.749 -2.288 -1.363", "H -1.578 -0.958 1.583", "H 4.141 -1.011 2.878", "H 3.351 1.259 2.606", "H 4.097 0.008 0.682", "H 0.195 3.551 -0.345", "H 0.365 1.778 -1.980", "H 2.335 2.533 -0.809", "H -2.403 1.602 0.343", "H -2.666 2.365 -1.262", "H -3.803 1.108 -0.666", "H -2.137 0.652 -1.152", "H 1.731 -1.089 -1.457", "H 3.231 -0.662 -1.522", "H -0.865 -1.924 -1.017", "H -3.689 -0.957 0.734", "H -2.672 -1.918 0.048", "H -1.613 -3.242 -1.466"]}, "run_times": ["search by a learned potential (OrbMol-v2) plus a model of solvation (28 atoms): 828 s on 32 vCPUs (AMD EPYC).", "convergence of saddles, with the descents to their ends, by B3LYP-D4 in C-PCM water, in PySCF, 2 runs (28 atoms): 575 to 1,050 s each on 8 vCPUs (AMD EPYC).", "relaxation of the lowest candidates by B3LYP-D4 in C-PCM water, in PySCF, 4 runs (17 to 28 atoms): 146 to 572 s each on 8 vCPUs (AMD EPYC, Intel Xeon).", "vibrations by B3LYP-D4 in C-PCM water, in PySCF, 7 runs (15 to 28 atoms): 145 to 1,078 s each on 16 vCPUs (AMD EPYC, Intel Xeon).", "search by a learned potential (OrbMol-v2) plus a model of solvation, 3 runs (11 to 17 atoms): 133 to 298 s each on 16 vCPUs (AMD EPYC).", "relaxation of the lowest candidates by B3LYP-D4 in C-PCM water, in PySCF, 4 runs (3 to 15 atoms): 17 to 315 s each on 4 vCPUs (AMD EPYC, Intel Xeon).", "vibrations by B3LYP-D4 in C-PCM water, in PySCF, 3 runs (3 to 11 atoms): 7 to 101 s each on 4 vCPUs (AMD EPYC).", "search by a learned potential (OrbMol-v2) plus a model of solvation, 2 runs (3 to 5 atoms): 10 to 12 s each on 4 vCPUs (AMD EPYC).", "def2-TZVPD single points in PySCF, in four functionals in SMD water, and in ωB97M-V also in C-PCM and a vacuum, 10 runs (3 to 28 atoms): 18 to 1,135 s each on 4 vCPUs (AMD EPYC)."]}